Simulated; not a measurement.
{"formula": "Ni3Pd2Pt", "space_group": "P-1", "property": "magnetic ground state among collinear orders", "method": {"name": "r²SCAN", "program": "dft", "known_error": "On metals of V to Ni other than oxides and halides in our tests, it told rightly whether a magnet has a net moment or is an antiferromagnet in 82 of 96, made strong magnets' net moments 14% too large on average, and gave moments to 13 of 22 that have no magnetic order. Its competing phases and elements may have used any of our builds. Put on one zero, their energies agreed within 0.13 meV per atom in nine of ten, but about one magnetic run in fifty ended in another state."}, "notes": ["The moments are spins alone, and a site's is that within a sphere whose radius is about 0.4 of its atom's shortest bond.", "A label such as Ni1 counts that element's sites, in the structure's order.", "The values with spin–orbit coupling rest on a further run, with no atom moved and the spins started along c. All the others leave it out.", "Moments that are too large can reverse the polarisation's sign, as they do in iron.", "In our tests r²SCAN made most magnetic metals' net moments too large, a few by over half. A weak moment can be several times too large, and even a large one may not be real."], "caution": "Some of these results are doubtful; see the notes after them.", "structure": {"cell": {"a": 4.617, "b": 5.228, "c": 6.491, "alpha": 91.54, "beta": 91.46, "gamma": 91.65}, "sites": [["Ni", "2i", 0.0703, 0.37, 0.3349], ["Ni", "2i", 0.2326, 0.6279, 0.999], ["Ni", "2i", 0.4084, 0.883, 0.6679], ["Pd", "2i", 0.2587, 0.1395, 0.0117], ["Pd", "2i", 0.4194, 0.3947, 0.6752], ["Pt", "2i", 0.0944, 0.8694, 0.3388]], "relaxed_in": "r²SCAN", "starting_structure": "a calculated one from the Alexandria database"}, "values": {"magnetic_order": "ferromagnetic", "kind_of_order_is_decided_in_this_method": true, "net_moment_μB_per_formula_unit": 3.57, "magnetisation_T": 0.53, "site_moments_μB": {"Ni1": 0.93, "Ni2": 0.98, "Ni3": 1.01, "Pd1": 0.28, "Pd2": 0.28, "Pt": 0.36}, "spin_polarisation_at_fermi_level_percent": -68, "with_spin_orbit": {"sizes_of_spin_moments_μB": {"Ni": 0.97, "Pd": 0.28, "Pt": 0.36}, "net_spin_moment_μB_per_formula_unit": 3.55}, "without_it_on_the_same_k_points": {"sizes_of_spin_moments_μB": {"Ni": 0.99, "Pd": 0.29, "Pt": 0.37}, "net_spin_moment_μB_per_formula_unit": 3.63}, "list_of_orders": [{"order": "parallel spins", "energy_meV_per_magnetic_atom": 0}, {"order": "spins opposed in none of the Ni2–Ni2 pairs at 2.50 Å, none of the Ni1–Ni2 pairs at 2.55 Å, all of the Ni1–Ni1 pairs at 2.61 Å and all of the Ni3–Ni3 pairs at 2.67 Å (0.1 μB on Pt)", "energy_meV_per_magnetic_atom": 46}, {"order": "spins opposed in none of the Ni2–Ni2 pairs at 2.50 Å, none of the Ni1–Ni2 pairs at 2.55 Å, none of the Ni1–Ni1 pairs at 2.61 Å and all of the Ni3–Ni3 pairs at 2.67 Å (0.1 μB on Pt)", "energy_meV_per_magnetic_atom": 54}, {"order": "spins opposed in all of the Ni2–Ni2 pairs at 2.50 Å, none of the Ni1–Ni2 pairs at 2.55 Å, none of the Ni3–Pt pairs at 2.55 Å, none of the Ni1–Ni1 pairs at 2.61 Å and none of the Ni3–Ni3 pairs at 2.67 Å (0.3 μB on Pt)", "energy_meV_per_magnetic_atom": 62}]}, "ground_state": {"method": "r²SCAN", "program": "dft", "energy_above_hull_meV_per_atom": 47}, "notes_on_the_results": {"notes": ["By their coarse meshes of k-points, the list's energies can be several meV off.", "The polarisation is averaged over about 0.1 eV, and is negative since it favours the minority spin.", "This is the lowest state found from 41 collinear starts. The list's distances and energies, per Ni, are from rougher runs with fewer k-points, on the structure relaxed from parallel spins. With the two compared states relaxed and with the full k-points, the best other state (spins opposed in none of the Ni2–Ni2 pairs at 2.50 Å, none of Ni1–Ni2 at 2.55 Å, all of Ni3–Pt at 2.55 Å, all of Ni1–Ni1 at 2.61 Å and all of Ni3–Ni3 at 2.67 Å) lies 42 meV per Ni higher. The list leaves out further states, from +59 up."]}}